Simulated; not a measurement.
{"formula": "HoPaSi2O8", "space_group": "I-4m2", "property": "effective masses", "method": {"name": "r²SCAN without spin–orbit coupling or phonons, as the bare bands' conductivity masses, averaged over each edge's carriers at 300 K", "program": "Our DFT code and BoltzTraP2 26.3.1"}, "notes": ["A carrier's mass is the harmonic mean over directions.", "The distance to the next band is the least at one k-point, among the states within 0.1 eV of the edge.", "Real 4f levels, which are left out, can lie within the gap, and then take the place of a band edge.", "Values are capped at 50 mₑ. A heavier mass is only rough, and the interpolation's noise can make it far too light.", "In reality an actinide's 5f bands are much changed by spin–orbit coupling and by correlation, which are left out, so the figures for any edge that is made of them are only a rough guide.", "Coordinates of k are in the reciprocal axes of the conventional cell.", "The remaining notes are on the crystal's structure and ground state.", "Few compounds of Pa have been made, so a missing competing phase is likelier than usual.", "Ho is calculated as trivalent, with its 4f electrons held in the core, so their moment and levels are left out. Its PAW file is pslibrary's, regenerated with an added f projector that was set by agreement with VASP.", "Where empty 5f levels set the gap, that in r²SCAN can be far narrower than a hybrid functional's, and we haven't tested it against measurement.", "With spin–orbit coupling a gap in r²SCAN is usually too narrow, so it needn't be nearer the real one than the gap without.", "The ground state's values with spin–orbit coupling are our DFT code's without it, plus the changes that VASP finds in r²SCAN, since our DFT code can't add it with our PAW files that hold 4f electrons in the core."], "caution": "Some of these results are doubtful; see the notes after them.", "values": {"electron_mass_mₑ": 19, "electron_masses_by_direction_mₑ": {"in the ab plane": "over 50", "along c": 7.5}, "electron_density_of_states_mass_mₑ": 22, "effective_density_of_conduction_states_at_300_K_per_cm3": 2.6e+21, "conduction_bottom_at": "zone-boundary point k = (0.5, 0.5, 0.5)", "distance_to_the_next_conduction_band_eV": 0.02, "hole_mass_mₑ": 2.7, "hole_masses_by_direction_mₑ": {"in the ab plane": 2.3, "along c": 4.1}, "hole_density_of_states_mass_mₑ": 7.7, "effective_density_of_valence_states_at_300_K_per_cm3": 5.3e+20, "valence_top_at": "near k = (0, 0, 0.24)", "distance_to_the_next_valence_band_eV": 0.04}, "structure": {"cell": {"a": 6.9, "c": 6.152}, "sites": [["Ho", "2a", 0, 0, 0], ["Pa", "2c", 0, 0.5, 0.25], ["Si", "2b", 0, 0, 0.5], ["Si", "2d", 0, 0.5, 0.75], ["O", "8i", 0.1824, 0, 0.6689], ["O", "8i", 0.3217, 0, 0.0764]], "relaxed_in": "r²SCAN", "starting_structure": "a calculated one from the Alexandria database"}, "ground_state": {"method": "r²SCAN", "program": "our DFT code", "energy_above_hull_meV_per_atom": 0, "magnetic_order_without_4f_moments": "none"}, "notes_on_the_results": {"notes": ["Electrons, whose edge lies at the zone-boundary point k = (0.5, 0.5, 0.5): 81 mₑ in the ab plane and 7.51 along c, with a harmonic mean of 19.0. Their density-of-states mass, with all bands and valleys, is 21.8 mₑ. At the edge's own wavevector, the next band lies 0.20 eV higher. Among the states within 0.1 eV of the edge, that vertical distance falls to about 0.02 eV.", "The remaining notes are on the crystal's structure and ground state.", "The ground state's band edges weren't searched for again with spin–orbit coupling, so its gap with that may be too wide."], "on_the_method": {"known_error": "We have no test on bands as narrow as its electrons', whose masses depend strongly on the functional, and whose real carriers often hop as small polarons."}}, "run_times": {"this_property": ["Our DFT code, r²SCAN single point with band energies, 2 runs (12 atoms, 4×4×4 k-mesh): 6 s (bands at 1 k-point) and 14 s (bands at 40 k-points) on 4 vCPUs (Intel Xeon).", "Our DFT code, r²SCAN single point with band energies, 4 runs (12 atoms, 4×4×4 k-mesh): from 14 s (bands at 253 k-points) to 29 s (bands at 223 k-points) on 16 vCPUs (Intel Xeon), summing to 98 s.", "BoltzTraP2, band interpolation and Boltzmann transport (12 atoms, 10 bands, 476 irreducible k-points): 11 s on 4 vCPUs (AMD EPYC).", "Together these used 28 vCPU-minutes."]}}